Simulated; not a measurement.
{"formula": "Tl3Tb2YTe6", "space_group": "C2/m", "property": "effective masses", "method": {"name": "r²SCAN+rVV10 without spin–orbit coupling or phonons, as the bare bands' conductivity masses, averaged over each edge's carriers at 300 K", "program": "Our DFT code and BoltzTraP2 26.3.1", "known_error": "We have no test with 4f electrons in the core, and in our tests against HSE06 with spin–orbit coupling, r²SCAN's mean masses were 8% off for the electrons of 12 semiconductors and 13% off for the holes of nine, which were mostly too light."}, "notes": ["A carrier's mass is the harmonic mean over directions.", "The distance to the next band is the least at one k-point, among the states within 0.1 eV of the edge.", "Spin–orbit coupling on its heavy atoms can change the masses markedly.", "Real 4f levels, which are left out, can lie within the gap, and then take the place of a band edge.", "Coordinates of k are in the reciprocal axes of the conventional cell.", "The remaining notes are on the crystal's structure and ground state.", "Tb is calculated as trivalent, with its 4f electrons held in the core, so their moment and levels are left out. Its PAW file is pslibrary's, regenerated with an added f projector that was set by agreement with VASP.", "Without spin–orbit coupling, a narrow gap in r²SCAN+rVV10 of a compound of Sb, Te, Hg or Tl can be too wide as well as too narrow.", "With spin–orbit coupling a gap in r²SCAN+rVV10 is usually too narrow, so it needn't be nearer the real one than the gap without.", "The ground state's values with spin–orbit coupling are our DFT code's without it, plus the changes that VASP finds in r²SCAN, since our DFT code can't add it with our PAW files that hold 4f electrons in the core."], "caution": "The crystal's structure or ground state is in some doubt; see the notes after the results.", "structure": {"cell": {"a": 7.648, "b": 13.246, "c": 8.48, "beta": 107.49}, "sites": [["Tl", "2a", 0, 0, 0], ["Tl", "4g", 0, 0.3332, 0], ["Tb", "4h", 0, 0.1666, 0.5], ["Y", "2d", 0, 0.5, 0.5], ["Te", "4i", 0.2392, 0, 0.7164], ["Te", "8j", 0.2385, 0.3335, 0.7162]], "relaxed_in": "r²SCAN+rVV10", "starting_structure": "a calculated one from the Alexandria database"}, "values": {"electron_mass_mₑ": 0.58, "electron_masses_by_direction_mₑ": {"along a": 0.4, "along b": 0.4, "normal to the ab plane": 5.2}, "electron_density_of_states_mass_mₑ": 2.9, "effective_density_of_conduction_states_at_300_K_per_cm3": 1.2e+20, "conduction_bottom_at": "zone-boundary point k = (0, 1, 0)", "distance_to_the_next_conduction_band_eV": 0.22, "hole_mass_mₑ": 0.22, "hole_masses_by_direction_mₑ": {"normal to the ab plane": 0.16, "along a": 0.27, "along b": 0.27}, "hole_density_of_states_mass_mₑ": 0.22, "effective_density_of_valence_states_at_300_K_per_cm3": 2.5e+18, "valence_top_at": "zone-boundary point k = (0, 0, 0.5)", "distance_to_the_next_valence_band_eV": 0.92}, "ground_state": {"method": "r²SCAN+rVV10", "program": "our DFT code", "energy_above_hull_meV_per_atom": 0, "magnetic_order_without_4f_moments": "none"}, "notes_on_the_results": {"notes": ["The remaining notes are on the crystal's structure and ground state.", "The ground state's band edges weren't searched for again with spin–orbit coupling, so its gap with that may be too wide."]}, "run_times": {"this_property": ["Our DFT code, r²SCAN+rVV10 single point with band energies, 6 runs (12 atoms, 4×4×4 k-mesh): from 15 s to 49 s (both of those: bands at 320 k-points) on 16 vCPUs, summing to 3.1 min.", "Our DFT code, r²SCAN+rVV10 single point with band energies (12 atoms, 4×4×4 k-mesh, bands at 1 k-point): 23 s on 4 vCPUs (Intel Xeon).", "BoltzTraP2, band interpolation and Boltzmann transport (12 atoms, 4 bands, 703 irreducible k-points): 31 s on 4 vCPUs (AMD EPYC).", "Together these used 53 vCPU-minutes."]}}